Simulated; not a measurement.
{"formula": "PtSe2", "space_group": "P-3m1", "property": "the electronic and static permittivities, Born charges and optical vibrations at Γ", "method": {"name": "the dielectric response, starting from the crystal as relaxed in r²SCANh", "program": "our DFT code", "run_in": "r²SCANh", "by_quantity": ["birefringence: r²SCANh, of the electrons alone, at long wavelengths; in size", "refractive index: r²SCANh, of the electrons alone, at long wavelengths"], "in_general": "Perturbation theory gives the electronic permittivity and, except in most magnets, the Born charges. Where it can't take the ground state's functional, another stands in. Harmonic vibrations give the ions' part. Against measurements, r²SCAN's electronic permittivity was typically 5% off (HSE06's 2%), at worst 31% high or 66% low, and the top frequency 3%. Across 120 crystals, r²SCAN's static permittivity was typically 4% off below 20, and 21% above. Our DFT code gives the electrons' response and force constants. A repeat uses VASP. Our own scripts take slopes where runs give only forces or Berry phases, impose symmetry and sum rules, find the modes, and apply Gonze and Lee's formulas.", "caveats": ["Our DFT code calculated the response to a field and the vibrations at Γ by perturbation theory in r²SCANh, for the relaxed crystal. The field's k-mesh was a little too coarse. So the response is corrected by two thirds of the change that r²SCAN shows from that mesh to a converged one, since HSE06's electronic permittivity changed by about that share in our tests."]}, "structure": {"cell": {"a": 3.7, "c": 5.917}, "sites": [["Pt", "1a", 0, 0, 0], ["Se", "2d", "1/3", "2/3", 0.2211]], "relaxed_in": "r²SCANh", "starting_structure": "a measured one from the Crystallography Open Database"}, "values": {"electronic_permittivity": 13.06, "static_permittivity": 13.9, "refractive_index": 3.614, "birefringence": 1.375, "lowest_optical_vibration_at_Γ_in_cm⁻¹": 185, "highest_vibration_at_Γ_without_the_longitudinal_shift_in_cm⁻¹": 237, "highest_vibration_at_Γ_with_the_longitudinal_shift_in_cm⁻¹": 237}, "notes_on_the_results": {"notes": ["Our DFT code calculated the response to a field and the vibrations at Γ by perturbation theory in r²SCANh, for the relaxed crystal. The field's k-mesh was a little too coarse. So the response is corrected by two thirds of the change that r²SCAN shows from that mesh to a converged one, since HSE06's electronic permittivity changed by about that share in our tests. Uncorrected, its mean is 12.77.", "Electronic permittivity ε∞, with the ions held: 16.11 in the plane of a and b and 6.96 along c, with a mean of 13.06. Well below the gap and above the vibrations, the mean gives a refractive index of 3.614, and the birefringence is 1.375, with the lower index for a field along c.", "Born charges in e, as means over directions: Pt +1.83 (principal values −0.09, +2.78 and +2.78), Se −0.91 (principal values −1.39, −1.39 and +0.04).", "Static permittivity, with the ions free and the cell held: 17.3 in the plane of a and b and 6.96 along c, with a mean of 13.9. Of the 0.82 that the ions add to the mean, 0.82 comes from the vibration at 224 cm⁻¹ (kinetic energy 55% Se and 45% Pt). The polar vibrations' mean frequency, weighted by what each adds and taken over inverse squares, is 224 cm⁻¹.", "Optical vibrations at Γ, without the longitudinal shift, in cm⁻¹: 185 (×2), 211, 224* (×2), 237*. Those marked * are infrared-active. The lowest one's kinetic energy is 100% Se, and the highest one's 55% Se and 45% Pt. With the field that a long polar wave brings, the highest frequency in any direction is 237 cm⁻¹."]}, "run_times": {"this_calculation": ["Our DFT code, r²SCANh DFPT Γ-point phonons with their ground state (3 atoms, 450 k-points): 2.4 min on 32 vCPUs (AMD EPYC).", "Our DFT code, r²SCANh single point (3 atoms, 144 k-points): 11 s on 16 vCPUs (AMD EPYC).", "Our DFT code, r²SCANh DFPT permittivity and Born charges with their ground state (3 atoms, 144 k-points): 2.0 min on 16 vCPUs (AMD EPYC).", "Our DFT code, r²SCANh DFPT permittivity and Born charges with their ground state (3 atoms, 450 k-points): 2.6 min on 32 vCPUs (Intel Xeon).", "Our DFT code, r²SCAN DFPT permittivity and Born charges with their ground state, 2 runs (3 atoms): 19 s (144 k-points) and 43 s (450 k-points) on 4 vCPUs.", "Our DFT code, r²SCAN DFPT permittivity and Born charges with their ground state (3 atoms, 450 k-points, 2,112-point non-uniform k-mesh for the field's response in a reduced basis): 2.0 min on 16 vCPUs (AMD EPYC).", "Together these used 3.9 vCPU-hours."]}}